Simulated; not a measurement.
{"formula": "BaCaCuF6", "space_group": "Imma", "property": "magnetic ground state among collinear orders", "method": {"name": "r²SCAN+U (U = 3 eV on Cu)", "program": "dft", "known_error": "It can choose the wrong order, or give one to a crystal that really has none, and on three antiferromagnets of divalent Cu in our tests, r²SCAN with a U made the strongest coupling 1.3 to 1.9 times the measured one. Its competing phases and elements may have used any of our builds. Put on one zero, their energies agreed within 0.13 meV per atom in nine of ten, but about one magnetic run in fifty ended in another state."}, "notes": ["The moments are spins alone, and a site's is that within a sphere whose radius is about 0.4 of its atom's shortest bond.", "A label such as F3 counts that element's sites, in the structure's order.", "In our tests on five chlorides and bromides, the gap in r²SCAN with a U was up to 1.5 eV too narrow. We have tested no fluoride, whose gap may be several eV too narrow."], "caution": "Some of these results are doubtful; see the notes after them.", "values": {"magnetic_order": "antiferromagnetic", "kind_of_order_is_decided_in_this_method": true, "net_moment_μB_per_formula_unit": 0.0, "site_moments_μB": {"Cu": [0.81, -0.81], "F3": [0.04, -0.04]}, "list_of_orders": [{"order": "the ground state's order (spins opposed in all of the Cu–Cu pairs at 3.67 Å, all at 6.15 Å and none at 7.22 Å)", "energy_meV_per_magnetic_atom": -1.2}, {"order": "spins opposed in none of the Cu–Cu pairs at 3.67 Å, all at 6.15 Å and none at 7.22 Å", "energy_meV_per_magnetic_atom": -1.1}, {"order": "spins opposed in none of the Cu–Cu pairs at 3.67 Å, half at 6.15 Å and all at 7.22 Å", "energy_meV_per_magnetic_atom": -0.6}, {"order": "spins opposed in half of the Cu–Cu pairs at 3.67 Å, half at 6.15 Å and none at 7.22 Å", "energy_meV_per_magnetic_atom": -0.6}, {"order": "parallel spins", "energy_meV_per_magnetic_atom": 0}]}, "structure": {"cell": {"a": 7.216, "b": 7.332, "c": 9.971}, "sites": [["Ba", "4e", 0, 0.25, 0.664], ["Ca", "4c", 0.25, 0.25, 0.25], ["Cu", "4a", 0, 0, 0], ["F", "4e", 0, 0.25, 0.1133], ["F", "4e", 0, 0.25, 0.3916], ["F", "16j", 0.1896, 0.0507, 0.8679]], "relaxed_in": "r²SCAN+U (U = 3 eV on Cu)", "starting_structure": "a calculated one from the Alexandria database"}, "ground_state": {"method": "r²SCAN+U", "program": "dft", "energy_above_hull_meV_per_atom": 64}, "notes_on_the_results": {"notes": ["By their coarse meshes of k-points, the list's energies can be several meV off.", "Spins are opposed in all of the Cu–Cu pairs at 3.67 Å. The spins form alternating (011) layers, 3.0 Å apart.", "This is the lowest state found from ten collinear starts. The list's distances and energies, per Cu, are from rougher runs with fewer k-points, on the structure relaxed from parallel spins. With the full k-points, and relaxed only where that promised a gain, this state lies 1.2 meV per Cu below parallel spins. Relaxing this order promised next to no gain, so its structure is the one to which the parallel start relaxed. The list leaves out further states, from −0.6 up.", "The electrons with a U may settle in several states, and this is the lowest that a search found in this cell."]}}